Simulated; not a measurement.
{"step": "AlCl2F* → AlClF* + Cl*", "face": "RhAl(110)", "about": "Part of a network of reactions for the thermal atomic layer deposition of RhAl on itself. The slab was cut from the crystal at rev-vdW-DF2's lattice (a = 2.990 Å), and is 6.4 Å thick, with its lowest 50% of atoms held and Al and Rh outermost. In rev-vdW-DF2 it had the lowest surface energy of 8 endings of 5 low-index faces that aren't polar, each in its smallest cell, at chemical potentials midway between those of the film's equilibria with its two neighbouring solids. In rev-vdW-DF2's tests of this slab with Cl, CO and an adatom, a finer k-mesh than the energies' moved an energy of adsorption by up to 0.04 eV (2.3%), a wider cell (where the site was the same) by 0.009 eV (0.5%), and more held layers by 0.06 eV (3.7%), where the percentages are of those energies' mean size.", "method": "Plane-wave PAW DFT in our DFT code. rev-vdW-DF2 made the structures and vibrations, from starts that learned potentials proposed, and r²SCAN+rVV10, optB88-vdW and RPBE are single points on those structures. optB88-vdW is close kin to rev-vdW-DF2, so their agreement shows little, and RPBE has no dispersion, so it binds large fragments too weakly. A star marks what is adsorbed. Each fragment is alone in its cell on a clean face, where a film that grows is crowded and rough. Energies are electronic, with no zero-point energy unless they say so. The slab is Al32Rh32, with its lowest 32 atoms held, in a cell of 1.01 nm² by 22.5 Å, with a dipole correction. Its k-mesh is 2×2 shifted for structures and 3×3 for energies, which are extrapolated from a Gaussian smearing of 0.2 eV. Each energy had a search for lower electronic states. rev-vdW-DF2's also tested for a magnet, and the other methods have spin only where it found one. Wavenumbers are with the slab held still, so by the reduced mass the stretch of a bond to one of its atoms is too low, by up to about half where that atom is much the lighter. Reactants and products are each at their lowest found, and apart, from runs that aren't among those timed here. Free molecules and solids were relaxed in rev-vdW-DF2 too, in cells and meshes of their own, and each method has one cutoff for them and the slab. Atoms count as bonded within 1.22 times the sum of their covalent radii plus 0.1 Å, and hollows of different stacking aren't told apart.", "search": "The learned potential PET-MAD began 18 scans and 40 guesses with the bonds half made, and refined the lowest, which it also tried at 24 other places. Another learned potential climbed from 32 copies of the lowest tops. DFT tried 3 of the lowest paths, and a lower one may exist. Moves between sites and conformers are taken to be faster than the step. One calculator jumped between all these structures, which is the likely cause of any warning on its trajectory's energy.", "known_errors": ["Against 15 barriers of small molecules on Ru, Rh, Ir and NiAl, derived from measurements (three are those of functionals that match molecular beams, one of them RPBE), the mean absolute error was 0.41 eV (46% of the mean size) in rev-vdW-DF2, 0.50 (55%) in r²SCAN+rVV10, 0.35 (39%) in optB88-vdW and 0.16 (18%) in RPBE. On average rev-vdW-DF2 put the 7 from the gas 0.56 eV (77%) too low, the 5 splittings on the surface 0.29 eV (31%) too low and the 3 recombinations 0.28 eV (22%) too high. In rev-vdW-DF2, 29 differences between them of over 0.2 eV (0.87 on average) were 58% off, and 86% had the right sign. So rev-vdW-DF2 missed our pass mark (0.2 eV and 25%, with differences under 50% off and 85% right in sign). RPBE met it. Trends between faces are barely tested. No measured case had a halogen, a precursor or a large ligand, or was on Mo or a silicide.", "In all 26 whole reactions that were checked against tabulated enthalpies (of metal halides, carbonyls and RuO₄), all four methods put the way from the gaseous precursor to the film too far uphill, by a mean 1.6 to 1.9 eV a molecule (47% to 57% of the mean size). Their spread doesn't show this error, and how it's shared among the steps is unknown.", "A random 162 steps were searched again on PET-MAD alone, about three times as hard and from another seed. In rev-vdW-DF2 its top was over 0.1 eV lower (about 14% of a typical barrier) in 24, and that much higher in 11. Only 10 of the lower ones were converged saddles that lead to the products, and those were at most 0.5 eV lower.", "As a test of the program alone, VASP made r²SCAN+rVV10 single points on the same structures for 1099 steps of smaller fragments without spin. Its barriers differed from our DFT code's by a mean 0.004 eV (0.6% of their mean size), and by at most 0.03."], "outcome": "The top is a saddle that was converged on DFT's forces, with a negative curvature along its mode. DFT relaxations from its two sides gave the structures before and after it. Those could stop at 0.05 eV/Å, so either may be a shelf and no true minimum.", "top_above_the_reactants_eV": {"rev-vdW-DF2": 0.12, "r²SCAN+rVV10": 0.1, "optB88-vdW": 0.19, "RPBE": 0.23, "range": "0.13 eV, 81% of their mean size (0.09 eV without RPBE)"}, "top_above_the_free_molecule_eV": {"rev-vdW-DF2": -1.93, "r²SCAN+rVV10": -2.2, "optB88-vdW": -1.88, "RPBE": -0.92, "range": "1.28 eV, 74% of their mean size (0.32 eV without RPBE)", "signs": "agree"}, "reaction_energy_eV": {"rev-vdW-DF2": -0.12, "r²SCAN+rVV10": -0.13, "optB88-vdW": -0.07, "RPBE": -0.06, "range": "0.07 eV, of values near zero (0.06 eV without RPBE)", "signs": "agree"}, "rates": {"about": "By transition-state theory, at kT/h over the highest in free energy of the top and the two sides, with no tunnelling, diffusion or count of equivalent paths. Where two fragments meet, a constant is per site, and is to be multiplied by both coverages. The adsorbate's atoms vibrate harmonically on a rigid slab, with imaginary modes and those under 50 cm⁻¹ raised to that, which understates the entropy of what is loosely bound.", "°C": [200, 300, 400], "forward": {"rev-vdW-DF2_zero_point_change_to_the_top_eV": -0.02, "rev-vdW-DF2_prefactor_over_the_top_at_300_°C_per_s": "9.8e+12", "log10_rate_constant_per_s": {"rev-vdW-DF2": [11.9, 12.1, 12.3], "r²SCAN+rVV10": [12.1, 12.3, 12.4], "optB88-vdW": [11.1, 11.5, 11.7], "RPBE": [10.7, 11.1, 11.4], "range": [1.4, 1.2, 1.0], "range_without_RPBE": [1.0, 0.8, 0.7]}}, "backward": {"rev-vdW-DF2_zero_point_change_to_the_top_eV": -0.01, "rev-vdW-DF2_prefactor_over_the_top_at_300_°C_per_s": "5.4e+12", "log10_rate_constant_per_s": {"rev-vdW-DF2": [10.3, 10.7, 11.0], "r²SCAN+rVV10": [10.3, 10.8, 11.1], "optB88-vdW": [10.0, 10.5, 10.9], "RPBE": [9.7, 10.2, 10.6], "range": [0.6, 0.6, 0.5], "range_without_RPBE": [0.3, 0.3, 0.2]}}, "from_the_gas": {"about": "Of an ideal gas that is trapped at every collision, and then either leaves or takes this step, on 15 sites a nm².", "collisions_per_site_and_s_at_10_Pa": [7500.0, 6800.0, 6300.0], "log10_chance_per_collision": {"rev-vdW-DF2": [0.0, 0.0, 0.0], "r²SCAN+rVV10": [0.0, 0.0, 0.0], "optB88-vdW": [0.0, 0.0, 0.0], "RPBE": [0.0, 0.0, 0.0], "range": [0.0, 0.0, 0.0], "range_without_RPBE": [0.0, 0.0, 0.0]}}}, "in_rev-vdW-DF2": {"apart": {"AlCl2F*": "Al to 1 Al and 2 Rh; Cl to 1 Rh; F to 1 Al", "AlClF*": "Al to 2 Al and 2 Rh; F to 1 Al", "Cl*": "Cl to 1 Al and 2 Rh"}, "along_the_path": {"before": {"eV_against_the_top_on_the_structures_mesh": -0.01, "parting_Al1–Cl3_Å": 2.54, "bonded": "Al to 1 Al and 1 Rh; Cl to 1 Rh; Cl to 1 Al and 1 Rh"}, "top": {"eV_against_the_top_on_the_structures_mesh": 0.0, "parting_Al1–Cl3_Å": 3.02, "bonded": "Al to 1 Al and 1 Rh; Cl to 1 Rh; Cl to 1 Al and 1 Rh"}, "after": {"eV_against_the_top_on_the_structures_mesh": -0.01, "parting_Al1–Cl3_Å": 3.34, "bonded": "Al to 1 Al and 1 Rh; Cl to 1 Rh; Cl to 1 Al and 2 Rh"}}, "at_the_top": {"bonds_to_the_slab_Å": {"Al1–Rh(s)": [2.37], "Al1–Al(s)": [3.0], "Cl2–Rh(s)": [2.61], "Cl3–Al(s)": [2.37], "Cl3–Rh(s)": [2.6]}, "own_bonds_Å": {"Al1–Cl2": 2.23, "Al1–F4": 1.66}, "bader_charge_e": -0.13, "bader_charges_e": {"Al1": 2.13, "Cl2": -0.71, "Cl3": -0.68, "F4": -0.87}, "work_function_eV": {"clean": 5.05, "with_it": 5.59}, "d_band_centre_of_the_bonded_atoms_when_clean_eV": -1.61, "largest_move_of_a_slab_atom_Å": 0.1, "wavenumbers_cm-1": "19 51 62 69 101 122 157 167 222 251 383 814", "structure_Å": "Al1 0.00 0.00 2.13; Cl2 -1.06 -1.93 2.52; Cl3 -2.72 1.32 1.96; F4 0.40 0.68 3.59; Al(s) -2.00 0.37 -0.08; Rh(s) 0.56 0.36 -0.15; Rh(s) -1.17 -2.07 -0.09; Rh(s) -2.98 2.81 -0.15"}}, "notes": ["No barrier was sought between the gas and its adsorbed state."], "doubts": ["Some of these results are doubtful; see the notes after them."], "notes_on_the_results": {"doubts": ["On a rigid slab the saddle has no imaginary mode, so its lowest one is left out of the rates."]}, "run_times": ["a search for a fragment's poses with the learned potential PET-MAD (68 atoms): 252 s on 16 vCPUs (AMD EPYC).", "a search for a step's saddles with the learned potential PET-MAD (68 atoms): 281 s on 16 vCPUs (AMD EPYC).", "rev-vdW-DF2 search for a saddle and its ends in our DFT code, with the learned potential PET-MAD choosing the steps, 2 runs (68 atoms): 220 to 308 s each on 16 vCPUs (AMD EPYC, Intel Xeon).", "rev-vdW-DF2 relaxation of a slab in our DFT code (64 atoms): 21 s on 16 vCPUs (AMD EPYC).", "rev-vdW-DF2 single point on a slab in our DFT code, with a search for lower electronic states, 3 runs (64 to 68 atoms): 12 to 300 s each on 16 vCPUs (AMD EPYC, Intel Xeon).", "r²SCAN+rVV10 single point on a slab in our DFT code, with a search for lower electronic states, 2 runs (64 to 68 atoms): 55 to 81 s each on 16 vCPUs (AMD EPYC).", "optB88-vdW single point on a slab in our DFT code, with a search for lower electronic states, 2 runs (64 to 68 atoms): 19 to 51 s each on 16 vCPUs (AMD EPYC, Intel Xeon).", "RPBE single point on a slab in our DFT code, with a search for lower electronic states, 2 runs (64 to 68 atoms): 16 to 19 s each on 16 vCPUs (AMD EPYC).", "searches for saddles and their ends with a learned potential, and not DFT (68 atoms): 16 s on one shared H100.", "rev-vdW-DF2 force constants of an adsorbate by finite differences in our DFT code (68 atoms): 188 s on 16 vCPUs (AMD EPYC)."]}